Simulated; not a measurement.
{"material": "VIr₃ on 3C-SiC(110)", "family": "contacts to silicon carbide", "design": {"semiconductor": "3C-SiC", "face": "(110)", "contact": "VIr3"}, "name": "VIr₃ on 3C-SiC(110)", "semiconductor": "3C-SiC", "semiconductor_face": "(110)", "contact": "VIr3", "contact_structure": "relaxed from COD 1538096", "contact_space_group": "Pm-3m", "spin": "none, so any magnetic order is left out", "terminating_element": null, "segregated_element": null, "method": "Periodic cells of alternating semiconductor and contact, each with two interfaces and its own orientation of the contact, which takes the strain. The learned potential PET-MAD chose each cell's endings and arrangement. Our DFT code then relaxed all but the semiconductor's middle in r²SCAN (PAW, 480 eV). A barrier joins r²SCAN's Fermi level to the bulk's HSE06 band edges through the electrostatic potential in that middle, with spin–orbit coupling in the valence edge. It and the interface energy are means of the cell's two interfaces. The interface energy is against the bulk semiconductor and the strained contact, whose strain energy is the learned potential's, at the chemical potentials given, which are in the middle of any range that is left free, and against the pure element for any added atoms. That with no reservoir has each cell at the potentials that favour it least, of those that the two crystals allow. A relaxation has settled once its forces are under 0.12 eV/Å and the next step promises under 0.03 eV, or once they are under 0.35 eV/Å and two steps have gained under 0.03 eV.", "check_against_measurements": {"summary": "This method failed its comparison with measurements on such contacts. Against 8 published barriers of cleanly laid or reacted contacts on bare 6H-SiC, it was 0.39 eV off (root mean square), and 0.18 eV too high on average. Seven more, on oxygen-covered 3C-SiC, were 0.71 eV too low. Over all 15, the difference between two contacts was 0.51 eV off, which is worse than the 0.41 eV of predicting none, and had the right sign in only 12 of 23 pairs that differ by 0.2 eV or more. Most compounds, and interface energies, are unchecked. The calculated gaps are 0.11 to 0.14 eV under the measured ones in Hara's thesis (Kyoto University). So these values are this method's, and aren't known to be a real contact's.", "properties": {}}, "notes": ["with one cell, the barrier is that of the arrangement found, and another search could give a different one", "every interface is clean and at 0 K; the search lets the outer 3 to 4 Å of each crystal mix, which for a reactive metal can take up most or all of the contact, as that may be only 11 Å thick", "the search is short and can miss the lowest arrangement, and the barriers have no image lowering or band bending", "the k-mesh is shifted to leave out the zone's centre, so states at a band's very edge aren't sampled; a negative barrier means that the Fermi level lies in the band, and its size is rough", "VASP supplied the band edges' small steps from the k-mesh to the true extrema, and the spin–orbit shift"], "electron_barrier_eV": 0.65, "hole_barrier_eV": 1.57, "hse06_band_gap_eV": 2.22, "interface_energy_J_per_m2": 2.3, "interface_energy_with_no_reservoir_J_per_m2": 2.73, "values_are": "means over the cells", "cells_without_a_result": 0, "barrier_standard_error_eV": 0.27, "barrier_standard_error_is": "from the 0.27 eV by which such a contact's cells usually scatter", "chemical_potentials_against_the_elements_eV": {"Si": -0.36, "C": -0.36, "V": -1.07, "Ir": -0.36}, "cells": [{"contact_face": "(110)", "contact_strains_percent": [-1.0, -1.0], "area_angstrom2": 40.2, "formula": "C32Ir30Si38V10", "electron_barrier_eV": 0.65, "hole_barrier_eV": 1.57, "interface_energy_J_per_m2": 2.3, "rough_electron_barriers_at_the_semiconductors_upper_and_lower_faces_from_the_field_in_its_middle_eV": [0.58, 0.71], "k_mesh": [6, 4, 1], "largest_force_eV_per_angstrom": 0.053, "relaxation_settled": true, "thickest_mixed_layer_angstrom": 0.0, "contact_atoms": 40, "contact_atoms_over_3.6_angstrom_from_the_semiconductors": 24, "structure_from_the_learned_potential": {"lattice_angstrom": [[3.079, 4.354, 0.0], [-6.157, 4.354, 0.0], [1.979, -2.871, 32.647]], "species": ["Ir", "Ir", "Ir", "Ir", "V", "V", "Ir", "Ir", "Ir", "Ir", "Ir", "Ir", "Si", "Si", "Si", "C", "C", "Si", "C", "Si", "Si", "C", "Si", "C", "Si", "C", "Si", "C", "Si", "C", "Si", "C", "Si", "C", "Si", "C", "Si", "C", "Si", "C", "Si", "C", "Si", "C", "Si", "C", "Si", "C", "Si", "C", "Si", "C", "Si", "C", "Si", "C", "Si", "C", "Si", "C", "Si", "C", "Si", "C", "Si", "C", "Si", "C", "Si", "C", "Si", "C", "Si", "C", "Si", "C", "Si", "C", "Si", "Si", "Si", "Si", "Ir", "Ir", "V", "V", "Ir", "Ir", "Ir", "Ir", "Ir", "Ir", "V", "V", "Ir", "Ir", "Ir", "Ir", "V", "V", "Ir", "Ir", "Ir", "Ir", "Ir", "Ir", "V", "V", "Ir", "Ir"], "cartesian_positions_angstrom": [[-1.11, 6.572, -13.084], [0.483, 2.284, -13.037], [-2.625, 4.41, -12.971], [2.009, 4.452, -12.981], [-1.811, 2.206, -11.779], [-4.941, 4.437, -11.705], [-3.383, 6.618, -11.689], [-0.306, 4.457, -11.686], [-0.825, 6.907, -10.468], [0.351, 2.18, -10.324], [1.981, 4.332, -10.185], [-2.511, 4.732, -9.978], [-0.273, 4.112, -9.221], [-1.526, 1.83, -8.659], [-4.268, 6.095, -8.669], [-2.926, 3.158, -8.558], [-3.259, 7.661, -8.423], [-1.798, 6.496, -8.414], [-4.604, 5.335, -6.966], [-3.064, 4.258, -6.953], [3.04, 4.329, -6.918], [-1.503, 1.121, -6.902], [-0.021, 4.47, -6.912], [-1.595, 5.476, -6.852], [-1.558, 6.548, -5.344], [-3.078, 3.247, -5.376], [-4.608, 6.504, -5.438], [-3.093, 7.613, -5.371], [-1.53, 2.192, -5.387], [0.012, 3.274, -5.434], [-3.079, 4.354, -3.848], [-1.539, 5.442, -3.848], [-6.157, 4.354, -3.848], [-4.618, 5.442, -3.848], [0.0, 4.354, -3.848], [-1.539, 1.088, -3.848], [-1.539, 6.531, -2.309], [-3.079, 3.265, -2.309], [-4.618, 6.531, -2.309], [-3.079, 7.619, -2.309], [-1.539, 2.177, -2.309], [0.0, 3.265, -2.309], [-3.079, 4.354, -0.77], [-1.539, 5.442, -0.77], [-6.157, 4.354, -0.77], [-4.618, 5.442, -0.77], [0.0, 4.354, -0.77], [-1.539, 1.088, -0.77], [-1.539, 6.531, 0.77], [-3.079, 3.265, 0.77], [-4.618, 6.531, 0.77], [-3.079, 7.619, 0.77], [-1.539, 2.177, 0.77], [0.0, 3.265, 0.77], [-3.079, 4.354, 2.309], [-1.539, 5.442, 2.309], [-6.157, 4.354, 2.309], [-4.618, 5.442, 2.309], [0.0, 4.354, 2.309], [-1.539, 1.088, 2.309], [-1.539, 6.531, 3.848], [-3.079, 3.265, 3.848], [-4.618, 6.531, 3.848], [-3.079, 7.619, 3.848], [-1.539, 2.177, 3.848], [0.0, 3.265, 3.848], [-3.079, 4.31, 5.434], [-1.56, 5.416, 5.406], [-6.165, 4.378, 5.334], [-4.599, 5.415, 5.41], [0.014, 4.364, 5.426], [-1.539, 1.106, 5.348], [-1.627, 6.557, 6.892], [-3.125, 7.696, 6.846], [-1.453, 2.138, 6.923], [0.061, 3.267, 6.942], [-4.582, 6.503, 6.967], [-3.088, 3.144, 6.976], [-0.423, 0.348, 8.177], [-3.376, 3.666, 8.791], [0.548, 3.486, 8.85], [-2.16, 5.804, 9.05], [-4.666, 5.621, 9.346], [-1.377, 3.782, 10.14], [0.256, 5.935, 10.293], [-3.134, 7.931, 10.316], [-0.574, 1.547, 11.429], [-3.782, 3.79, 11.427], [-2.19, 5.925, 11.5], [0.906, 3.693, 11.507], [0.132, 5.915, 12.791], [-2.945, 8.092, 12.882], [-4.461, 5.915, 12.902], [-1.447, 3.7, 12.89], [-3.702, 3.73, 14.183], [-0.65, 1.569, 14.196], [-2.157, 5.901, 14.213], [0.879, 3.75, 14.196], [-2.95, 8.079, 15.57], [0.14, 5.915, 15.598], [-4.489, 5.913, 15.532], [-1.411, 3.733, 15.573], [-2.186, 5.909, 16.925], [0.908, 3.744, 16.888], [-3.73, 3.732, 16.887], [-0.633, 1.559, 16.928], [-4.494, 5.916, 18.28], [-1.397, 3.718, 18.315], [-2.942, 8.091, 18.274], [0.124, 5.921, 18.279]]}, "structure_relaxed_in_r2scan": {"lattice_angstrom": [[3.079, 4.354, 0.0], [-6.157, 4.354, 0.0], [1.947, -2.88, 32.665]], "species": ["Ir", "Ir", "Ir", "Ir", "V", "V", "Ir", "Ir", "Ir", "Ir", "Ir", "Ir", "Si", "Si", "Si", "C", "C", "Si", "C", "Si", "Si", "C", "Si", "C", "Si", "C", "Si", "C", "Si", "C", "Si", "C", "Si", "C", "Si", "C", "Si", "C", "Si", "C", "Si", "C", "Si", "C", "Si", "C", "Si", "C", "Si", "C", "Si", "C", "Si", "C", "Si", "C", "Si", "C", "Si", "C", "Si", "C", "Si", "C", "Si", "C", "Si", "C", "Si", "C", "Si", "C", "Si", "C", "Si", "C", "Si", "C", "Si", "Si", "Si", "Si", "Ir", "Ir", "V", "V", "Ir", "Ir", "Ir", "Ir", "Ir", "Ir", "V", "V", "Ir", "Ir", "Ir", "Ir", "V", "V", "Ir", "Ir", "Ir", "Ir", "Ir", "Ir", "V", "V", "Ir", "Ir"], "cartesian_positions_angstrom": [[-1.073, 6.596, -13.084], [0.488, 2.302, -13.065], [-2.607, 4.439, -13.012], [2.033, 4.467, -13.002], [-1.791, 2.195, -11.781], [-4.959, 4.432, -11.664], [-3.348, 6.642, -11.731], [-0.3, 4.496, -11.7], [-0.823, 6.908, -10.43], [0.402, 2.175, -10.368], [1.96, 4.357, -10.204], [-2.523, 4.76, -9.99], [-0.309, 4.057, -9.218], [-1.51, 1.824, -8.668], [-4.274, 6.114, -8.658], [-2.863, 3.191, -8.582], [-3.263, 7.663, -8.416], [-1.831, 6.471, -8.409], [-4.608, 5.339, -6.966], [-3.066, 4.252, -6.953], [3.042, 4.33, -6.914], [-1.5, 1.121, -6.908], [-0.016, 4.461, -6.905], [-1.593, 5.475, -6.843], [-1.56, 6.549, -5.344], [-3.077, 3.245, -5.374], [-4.607, 6.506, -5.433], [-3.092, 7.616, -5.367], [-1.528, 2.19, -5.39], [0.012, 3.269, -5.422], [-3.079, 4.354, -3.848], [-1.539, 5.442, -3.848], [-6.157, 4.354, -3.848], [-4.618, 5.442, -3.848], [0.0, 4.354, -3.848], [-1.539, 1.088, -3.848], [-1.539, 6.531, -2.309], [-3.079, 3.265, -2.309], [-4.618, 6.531, -2.309], [-3.079, 7.619, -2.309], [-1.539, 2.177, -2.309], [0.0, 3.265, -2.309], [-3.079, 4.354, -0.77], [-1.539, 5.442, -0.77], [-6.157, 4.354, -0.77], [-4.618, 5.442, -0.77], [0.0, 4.354, -0.77], [-1.539, 1.088, -0.77], [-1.539, 6.531, 0.77], [-3.079, 3.265, 0.77], [-4.618, 6.531, 0.77], [-3.079, 7.619, 0.77], [-1.539, 2.177, 0.77], [0.0, 3.265, 0.77], [-3.079, 4.354, 2.309], [-1.539, 5.442, 2.309], [-6.157, 4.354, 2.309], [-4.618, 5.442, 2.309], [0.0, 4.354, 2.309], [-1.539, 1.088, 2.309], [-1.539, 6.531, 3.848], [-3.079, 3.265, 3.848], [-4.618, 6.531, 3.848], [-3.079, 7.619, 3.848], [-1.539, 2.177, 3.848], [0.0, 3.265, 3.848], [-3.076, 4.31, 5.427], [-1.56, 5.417, 5.394], [-6.167, 4.375, 5.332], [-4.599, 5.414, 5.415], [0.016, 4.368, 5.425], [-1.535, 1.108, 5.348], [-1.623, 6.561, 6.876], [-3.124, 7.701, 6.848], [-1.448, 2.144, 6.922], [0.065, 3.273, 6.948], [-4.581, 6.51, 6.959], [-3.081, 3.15, 6.974], [-0.392, 0.357, 8.176], [-3.35, 3.622, 8.801], [0.537, 3.468, 8.858], [-2.108, 5.783, 9.032], [-4.629, 5.616, 9.367], [-1.364, 3.789, 10.164], [0.203, 5.982, 10.316], [-3.171, 7.956, 10.324], [-0.592, 1.561, 11.453], [-3.778, 3.784, 11.455], [-2.239, 5.937, 11.507], [0.903, 3.709, 11.51], [0.115, 5.921, 12.818], [-2.954, 8.106, 12.888], [-4.487, 5.94, 12.933], [-1.467, 3.712, 12.892], [-3.719, 3.74, 14.198], [-0.662, 1.574, 14.213], [-2.177, 5.915, 14.225], [0.871, 3.752, 14.22], [-2.971, 8.085, 15.58], [0.119, 5.924, 15.626], [-4.5, 5.92, 15.542], [-1.428, 3.742, 15.561], [-2.192, 5.925, 16.92], [0.889, 3.753, 16.9], [-3.745, 3.744, 16.901], [-0.649, 1.564, 16.932], [-4.52, 5.923, 18.34], [-1.409, 3.722, 18.347], [-2.952, 8.1, 18.284], [0.114, 5.932, 18.279]]}}], "notes_on_the_results": {"notes": ["the search could add or remove atoms at the chemical potentials given, as if from a reservoir, and the interface energy includes what that gained; had the two crystals been their only source, with pure elements left over, the same cells would give 2.73 J/m², or less if those elements reacted in turn"]}, "run_times": ["structure search with the learned potential PET-MAD (110 atoms): 619 s on 16 vCPUs (AMD EPYC).", "r²SCAN relaxation in our DFT code (110 atoms): 174 s on 16 vCPUs (Intel Xeon).", "r²SCAN single point in our DFT code (110 atoms): 514 s on 16 vCPUs (Intel Xeon)."]}